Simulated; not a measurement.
{"formula": "YAgOTe", "space_group": "P4/nmm", "property": "electronic permittivity and Born charges", "method": {"name": "HSE06 perturbation theory, with the ions held, on the structure from r²SCAN", "program": "dft", "known_error": "In our tests of HSE06 on 19 crystals without moments, the electronic permittivity was typically 2% from the measured one, and at worst 35% too low."}, "notes": ["The indices and the reflectance, at normal incidence, hold well below the gap and above the vibrations, and the polarisability is by Clausius and Mossotti's relation. A single permittivity is a mean over directions, and the single index and the reflectance follow from the mean electronic permittivity. The principal indices are listed lowest first, and the birefringence is their spread.", "Tensors have x along a and y in the plane of a and b, and a Born tensor is that of the atom at its site's listed position, with a row for each direction of the field.", "The structure's stability wasn't tested in HSE06.", "The values leave out spin–orbit coupling.", "The remaining notes are on the crystal's structure and ground state.", "r²SCAN puts Cu's and Ag's filled d levels too high, so such a compound's gap is typically 0.6 to 1.1 eV too narrow, and can close.", "With spin–orbit coupling a gap in r²SCAN is usually too narrow, so it needn't be nearer the real one than the gap without."], "structure": {"origin_choice": 2, "cell": {"a": 4.04, "c": 10.012}, "sites": [["Ag", "2a", 0.75, 0.25, 0], ["Y", "2c", 0.25, 0.25, 0.3954], ["O", "2b", 0.75, 0.25, 0.5], ["Te", "2c", 0.25, 0.25, 0.7903]], "relaxed_in": "r²SCAN", "starting_structure": "a calculated one from the Alexandria database"}, "values": {"electronic_permittivity": 7.33, "refractive_index": 2.71, "principal_refractive_indices": [2.659, 2.731, 2.731], "birefringence": 0.072, "reflectance_below_the_gap": 0.212, "electronic_polarisability_Å3_per_formula_unit": 13.2, "electronic_permittivity_tensor": [[7.46, 0, 0], [0, 7.46, 0], [0, 0, 7.07]], "born_charges_e": [{"site": "Ag", "mean": 0.98, "tensor": [[1.0, 0, 0], [0, 1.0, 0], [0, 0, 0.95]]}, {"site": "Y", "mean": 4.58, "tensor": [[4.48, 0, 0], [0, 4.48, 0], [0, 0, 4.79]]}, {"site": "O", "mean": -3.32, "tensor": [[-3.06, 0, 0], [0, -3.06, 0], [0, 0, -3.85]]}, {"site": "Te", "mean": -2.24, "tensor": [[-2.42, 0, 0], [0, -2.42, 0], [0, 0, -1.9]]}]}, "ground_state": {"method": "r²SCAN", "program": "dft", "energy_above_hull_meV_per_atom": 36, "magnetic_order": "none"}, "run_times": {"this_property": ["HSE06 single point (8 atoms, 32 k-points): 13 s on 16 vCPUs (Intel Xeon).", "HSE06 DFPT permittivity and Born charges with their ground state (8 atoms, 32 k-points, 400-point k-mesh for the field's response in a reduced basis, 864-point k-mesh for the sum of the electric susceptibility, 18-point k-mesh for the exact exchange in that response): 9.0 min on 32 vCPUs (Intel Xeon).", "Together these used 4.8 vCPU-hours."]}}